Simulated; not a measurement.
{"formula": "AgInS2", "space_group": "R-3m", "property": "point defect", "of": {"defect": "N on S's site"}, "method": {"name": "HSE06 supercell at one k-point, with the atoms held where r²SCAN left them after a search in PBEsol, and corrected for its size", "program": "VASP 6.6.1, with our DFT code for the band gap and the permittivities, our DFT code for the step to the valence-band top, and pydefect 0.10.1 for the correction", "known_error": "Only two deep acceptors' levels were checked, which were 0.06 and 0.13 eV deeper than measured. Any check of this hybrid's levels against measurement, here or in the notes, used r²SCAN's step from the supercell's highest filled level to the valence-band top. None was repeated with the hybrid's own step, which is used here. That step is calculated in our DFT code, and is taken to be the same in VASP."}, "notes": ["Only the nearest neighbours are listed, so longer bonds may be left out.", "The remaining notes are on the crystal's structure and ground state.", "The measured crystal that matches it was made under high pressure, and may be only metastable at normal pressure.", "A real form can lie above another if it is made at high pressure or temperature. DFT can also misrank two forms, as r²SCAN puts rutile above anatase, and hcp Co above bcc.", "r²SCAN puts Cu's and Ag's filled d levels too high, so such a compound's gap is typically 0.6 to 1.1 eV too narrow, and can close."], "caution": "Some of these results are doubtful; see the notes after them.", "values": {"host_band_gap_eV": 0.91, "stable_charges": [1, -1], "further_charges_may_be_stable": true, "transition_levels": [{"charges": "+1/-1", "above_valence_band_eV": null, "below_conduction_band_eV": null}]}, "structure": {"cell": {"a": 3.787, "c": 19.266}, "sites": [["Ag", "3a", 0, 0, 0], ["In", "3b", 0, 0, 0.5], ["S", "6c", 0, 0, 0.2442]], "relaxed_in": "r²SCAN", "starting_structure": "a calculated one from the Materials Project"}, "ground_state": {"method": "r²SCAN", "program": "our DFT code", "energy_above_hull_meV_per_atom": 44, "magnetic_order": "none"}, "notes_on_the_results": {"notes": ["Charges from +1 to −1 were calculated, in a supercell of 48 atoms whose images lie 10.2 Å apart. There, at one mean-value k-point, away from Γ, VASP relaxed seven defect structures with PBEsol, and then, with r²SCAN, the best at each charge that the defect held. A relaxation stops, often at its first step in the second functional, once it is predicted to gain under 4 meV more in the first or 8 meV in the second, and that gain is counted. One that runs out of steps may have up to 50 meV left. The size correction (after Kumagai and Oba) uses a static permittivity of 17 to 28 by axis. Across a direct gap of only 0.43 eV that permittivity may be too large, and so the correction too small.", "VASP then ran HSE06 on three of the defect's structures and on the perfect cell, with the atoms held. Those are the states that were stable in r²SCAN or might become so, and the hybrid hasn't tested any other charge. The valence-band top is the perfect cell's highest level, moved by HSE06's own step from its k-point to the true top, and the gap of 0.9 eV is HSE06's by our DFT code. The step from the perfect cell's highest filled level to the valence-band top is 0.19 eV, by two HSE06 runs in our DFT code on r²SCAN's structures: the perfect supercell at its one k-point, and the crystal's own cell on a k-mesh. Having only one k-point shifts that level, usually downwards through the exact exchange, and counting the step from it cancels that error.", "As the Fermi level rises through the gap, the defect's charge goes from +1 to −1. A charge between +1 and −1 may be stable too.", "At a charge of −1, it has 1 Ag at 2.15 Å and 3 In at 2.17 to 2.20 Å, where S had 3 In at 2.65 Å and 3 Ag at 2.78 Å (of which 2 Ag are now 3.30 to 3.45 Å away), and lies 0.6 Å off the site, and one Ag atom has moved 1.5 Å towards the defect's site. At a charge of +1, it has 1 S at 1.85 Å and 3 In at 2.19 to 2.39 Å, where S had 3 In at 2.65 Å and 3 Ag at 2.78 Å (of which 3 Ag are now 3.52 to 4.05 Å away), and lies 1.4 Å off the site.", "In HSE06 some of the charge is in a band at a charge of 0, so that state is left out.", "A charge of 0 came out stable in r²SCAN, and here its energy is only an estimate, so the level that skips it may be false.", "The level (+1/−1) lies so near the valence-band top that the charge +1 may not be stable.", "With two or more holes, this defect may have a lower structure than the search found, since the atoms around it can then bond or move in more ways than were tried. So the values that this is likeliest to change aren't given, and the others are for the structures that were found.", "The remaining notes are on the crystal's structure and ground state.", "The crystal lies 44 meV per atom above another structure of this formula, a measured one (COD 1509402) in space group I-42d."]}, "run_times": {"this_property": ["Our DFT code, r²SCAN single point (4 atoms, 108 k-points): 2 s on 4 vCPUs (AMD EPYC).", "Our DFT code, HSE06 single point with band energies (4 atoms, 196 k-points, bands at 2 k-points): 20 s on 16 vCPUs (AMD EPYC).", "Our DFT code, HSE06 single point (4 atoms, 196 k-points): 10 s on 16 vCPUs (AMD EPYC).", "Our DFT code, r²SCAN single point with band energies (4 atoms, 256 k-points, bands at 4 k-points): 3 s on 4 vCPUs (AMD EPYC).", "Our DFT code, r²SCAN DFPT Γ-point phonons, permittivity and Born charges with their ground state (4 atoms, 500 k-points, 2,916-point k-mesh for the density and further k-points of its own for the field's response): 32 s on 16 vCPUs (AMD EPYC).", "pydefect, finite-size charge corrections, 8 runs: 2 to 3 s each on 4 vCPUs, summing to 17 s.", "Our DFT code, HSE06 single point of the perfect supercell for the step to the valence-band top (48 atoms, 1 k-point): 25 s on 16 vCPUs (Intel Xeon).", "Our DFT code, HSE06 single point with band edges for the step to the valence-band top (4 atoms, 256 k-points): 14 s on 16 vCPUs (Intel Xeon).", "Its runs, timed or not, include those on the perfect crystal, and the semilocal search for the defect's structures."]}}